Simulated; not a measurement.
{"formula": "CdGeAs2", "space_group": "I-42d", "property": "relaxed structure and ground state", "method": {"name": "BLYP", "program": "dft", "in_general": "The crystal is relaxed with density functional theory in a plane-wave PAW code, using BLYP, a GGA functional, with spin. DFT starts from a learned potential's guess (PET-MAD or PET-OMat) where that lies near the starting structure, and from the starting structure too where the guess goes far. A few collinear magnetic orders are tried wherever a moment survives, and the relaxation keeps the starting symmetry unless such an order lowers it. All this is at 0 K, for perfectly ordered crystals, without zero-point energy, spin–orbit coupling, a Hubbard U or long-range dispersion forces."}, "structure": {"cell": {"a": 6.171, "c": 11.775}, "sites": [["Cd", "4a", 0, 0, 0], ["Ge", "4b", 0, 0, 0.5], ["As", "8d", 0.2764, 0.25, 0.125]], "relaxed_in": "BLYP", "starting_structure": "a calculated one from the Materials Project", "before_relaxation": {"space_group": "I-42d", "cell": {"a": 5.978, "c": 11.329}, "sites": [["Cd", "4a", 0, 0, 0], ["Ge", "4b", 0, 0, 0.5], ["As", "8d", 0.2788, 0.25, 0.125]]}}, "values": {"volume_Å3_per_atom": 28.02, "density_g_per_cm3": 4.96, "formation_energy_eV_per_atom": -0.109, "band_gap_eV": 0.0, "magnetic_order": "none"}, "notes_on_the_results": {"notes": ["Relaxed CdGeAs₂: space group I-42d, 8 atoms in the primitive cell, 28.02 Å³ per atom, 4.96 g/cm³", "Neighbours: Cd has 4 As at 2.73 Å [CdAs₄ tetrahedron, angles 107 to 115°]. Ge has 4 As at 2.54 Å [GeAs₄ tetrahedron]. As has 2 Ge at 2.54 Å and 2 Cd at 2.73 Å.", "Formation energy: −0.109 eV per atom, from hcp Cd (space group P6_3/mmc), Ge (space group Fd-3m) and grey As (space group R-3m).", "Magnetism: no moments survive from a start with parallel spins.", "Band gap (BLYP): none, or under 0.05 eV, as the valence and conduction bands touch or nearly do. They are at most 0.01 eV apart, and the search goes no further. The density of states at the Fermi level, averaged over about 0.1 eV, is under 0.02 per eV per atom."]}, "run_times": {"this_calculation": ["BLYP single point, 5 runs (8 atoms): from 3 s (75 k-points, light settings) to 18 s (75 k-points, spin-polarised) on 4 vCPUs (AMD EPYC), summing to 51 s.", "BLYP relaxation (8 atoms, 5×5×5 k-mesh, 6 steps): 49 s on 4 vCPUs (AMD EPYC).", "BLYP single point with band energies, 5 runs (8 atoms, 5×5×5 k-mesh): from 8 s (bands at 26 k-points) to 20 s (bands at 71 k-points) on 4 vCPUs, summing to 63 s.", "BLYP single point with band energies (8 atoms, 5×5×5 k-mesh, bands at 304 k-points): 18 s on 16 vCPUs (AMD EPYC).", "Together these used 16 vCPU-minutes."]}}